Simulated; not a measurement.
{"formula": "Y3Sc2Mg2", "space_group": "Cmmm", "property": "a calculation that gave no result", "of": {"calculation": "magnetocrystalline anisotropy", "settings": {"functional": "r2SCAN", "self-consistent": false}}, "method": {"name": "magnetocrystalline anisotropy, for the crystal as relaxed in r²SCAN", "program": "dft"}, "caution": "The crystal's structure or ground state is in some doubt; see the notes after the results.", "structure": {"cell": {"a": 5.085, "b": 22.625, "c": 3.419}, "sites": [["Y", "2a", 0, 0, 0], ["Y", "4i", 0, 0.1539, 0], ["Sc", "4j", 0, 0.2844, 0.5], ["Mg", "4j", 0, 0.4279, 0.5]], "relaxed_in": "r²SCAN", "starting_structure": "a calculated one from the Alexandria database"}, "ground_state": {"method": "r²SCAN", "program": "dft", "energy_above_hull_meV_per_atom": 80, "magnetic_order": "antiferromagnetic"}, "notes_on_the_results": {"notes": ["The anisotropy is not settled, since the spins' response to spin–orbit coupling could not be solved.", "The remaining notes are on the crystal's structure and ground state.", "Only some starts reach its moments, and DFT often gives such a metal moments that the real one lacks, so this one's may not be real."]}, "run_times": {"this_calculation": ["r²SCAN single point with force-theorem magnetic anisotropy, stopped by an error, 2 runs (14 atoms, 108 k-points, spin-polarised): 2.4 to 4.6 min each on 16 vCPUs (AMD EPYC)."]}}